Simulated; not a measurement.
{"material": "amorphous Si₇₃Ca₂₇ oxynitride with 59% N", "family": "silicate glasses and oxynitrides", "design": {"base": "Si", "second": "Ca", "second_percent": 27, "third": null, "third_percent": 0, "fourth": null, "fourth_percent": 0, "nitrogen": 59}, "nominal_atomic_percent": {"Ca": 11.56, "N": 33.74, "O": 23.45, "Si": 31.25}, "method": "The learned potential PET-MAD-S 1.6 cooled 6 melts of about 100 atoms (starting temperature 3700 to 4100 K) at 82 to 91 K/ps, with its pressure corrected to DFT's, to 45% of their starting temperature, and then to 300 K in a few ps. r²SCAN+rVV10 then relaxed each glass's atoms and volume at 0 K. Springs kept the hot anions from pairing. So fast a quench leaves more disorder than a real glass has, and the composition may really crystallise or unmix. VASP then calculated the cells in r²SCAN+rVV10 at one k-point, without spin. A cell counts as relaxed if no force is over 0.15 eV/Å. A learned potential proposes how the ions follow a strain or a field, and directions in which it slides are pinned. That can leave one cell's modulus a fifth too high. The moduli are Voigt's averages, an upper bound. Neighbours are counted within 1.32 times the cation's usual distance to its three nearest anions, and their means are over the cations. The mean bond length averages each kind of bond's median. The formation energy is from the elements' crystals and molecules, whose runs had their own cutoff and k-meshes, with no correction. The electrons' responses are plain r²SCAN's. The spectrum is of independent electrons on a finer mesh, with the empty bands raised by HSE06's shift. Tauc's line is fitted where α is 30,000 to 200,000 per cm, and no gap is given where it ends well below the cells' lowest transitions. The index is at 633 nm, from ε∞ in a finite field, with that spectrum's dispersion.", "check_against_measurements": {"summary": "Against measurements on dense films and bulk glasses of oxides and oxynitrides, this method's mean error, and its root-mean-square error in a change, were: density 1% low and 5% (45 cases); Young's modulus 18% low and 21% (29 cases); index 1% high and 3% (34 cases); dielectric constant κ 3% low and 37% (76 cases); Tauc gap 13% low and 23% (31 cases, and 1 with no value). Over amorphous materials of all sorts, they were 1% high and 2% for 50 bond lengths, and 1% high and 13% for 53 coordination numbers. No formation energy or thermal conductivity was compared.", "properties": {"density": {"bar": "met", "least_change_taken_as_resolved": "12%"}, "Young's modulus": {"bar": "missed, with an error in a change of 21% (23% among films), against a bar of 11% and 64% for predicting no change", "least_change_taken_as_resolved": "26%"}, "refractive index": {"bar": "missed, with an error in a change of 4.1% among films, against a bar of 3.5% and 19% for predicting no change", "least_change_taken_as_resolved": "7%"}, "dielectric constant κ": {"bar": "missed, with an error in a change of 37% (45% among films), against a bar of 15% and 90% for predicting no change", "least_change_taken_as_resolved": "45%"}, "Tauc gap": {"bar": "missed, with an error in a change of 23%, against a bar of 9% and 39% for predicting no change", "least_change_taken_as_resolved": "26%"}, "mean bond length": {"bar": "missed, with an error in a change of 2.7% among films, against a bar of 2% and 22% for predicting no change", "least_change_taken_as_resolved": "4%"}, "mean coordination number": {"bar": "missed, with an error in a change of 13% (15% among films), against a bar of 10% and 69% for predicting no change", "least_change_taken_as_resolved": "17%"}}}, "density_g_per_cm3": {"mean": 2.887, "standard_error": 0.021, "cells": 6}, "youngs_modulus_gpa": {"mean": 135.963, "standard_error": 7.145, "cells": 6}, "refractive_index": {"mean": 1.863, "standard_error": 0.004, "cells": 4}, "static_dielectric_constant": {"mean": 9.228, "standard_error": 0.096, "cells": 4}, "tauc_gap_ev": {"mean": 4.747, "standard_error": 0.227, "cells": 4}, "mean_coordination": {"mean": 4.527, "standard_error": 0.022, "cells": 6}, "mean_bond_length_angstrom": {"mean": 1.974, "standard_error": 0.005, "cells": 6}, "formation_energy_ev_per_atom": {"mean": -1.964, "standard_error": 0.012, "cells": 6}, "reuss_lower_bound_on_youngs_modulus_gpa": 129.629, "neighbours": {"Ca": {"N": {"number": 3.232, "median_distance_angstrom": 2.516}, "O": {"number": 2.797, "median_distance_angstrom": 2.394}}, "N": {"Ca": {"number": 1.104, "median_distance_angstrom": 2.516}, "Si": {"number": 2.47, "median_distance_angstrom": 1.722}}, "O": {"Ca": {"number": 1.379, "median_distance_angstrom": 2.394}, "Si": {"number": 1.743, "median_distance_angstrom": 1.663}}, "Si": {"N": {"number": 2.668, "median_distance_angstrom": 1.722}, "O": {"number": 1.305, "median_distance_angstrom": 1.663}}}, "spectrum": {"note": "Near and below the gap it includes the defect states that so fast a quench leaves.", "photon_energy_ev": [3.7, 4.2, 4.7, 5.2, 5.7, 6.2, 6.7, 7.2, 7.7], "epsilon_2": [0.008, 0.021, 0.088, 0.148, 0.361, 0.758, 1.347, 1.895, 2.478]}, "notes_on_the_results": {"remarks": ["HSE06's highest filled and lowest empty levels at Γ, which may be a defect's, lie 4.03, 3.32, 4.49, 4.43 eV apart in the cells. It puts the six levels on each side of the gap 0.99 eV further apart, on average, than r²SCAN does.", "Tauc's line is fitted to the cells' mean r²SCAN spectrum of independent electrons, raised by that much, where α is 30,000 to 200,000 cm⁻¹. α first reaches 10,000 cm⁻¹ at 4.70 eV and 100,000 cm⁻¹ at 6.20 eV.", "The cells' own indices are 1.870, 1.854, 1.861, 1.866, and those cells' mean density is 2.890 g/cm³."]}, "run_times": ["melt and quench on the learned potential PET-MAD-S 1.6 (with VASP's single points, to correct its pressure), 6 runs (96 to 101 atoms): 4,190 to 4,656 s each on 4 vCPUs (AMD EPYC, Intel Xeon).", "r²SCAN+rVV10 relaxation in VASP, 6 runs (96 to 101 atoms): 222 to 1,062 s each on 16 vCPUs (AMD EPYC).", "r²SCAN response to a field in VASP, 4 runs (96 to 101 atoms): 969 to 1,573 s each on 16 vCPUs (AMD EPYC, Intel Xeon).", "r²SCAN+rVV10 force constants in VASP, 4 runs (96 to 101 atoms): 539 to 729 s each on 16 vCPUs (AMD EPYC, Intel Xeon).", "r²SCAN+rVV10 elastic constants in VASP, 6 runs (96 to 101 atoms): 534 to 956 s each on 16 vCPUs (AMD EPYC, Intel Xeon).", "HSE06 levels in VASP, 4 runs (96 to 101 atoms): 89 to 185 s each on 16 vCPUs (AMD EPYC, Intel Xeon).", "r²SCAN optical spectrum in VASP, 4 runs (96 to 101 atoms): 586 to 674 s each on 16 vCPUs (AMD EPYC, Intel Xeon)."]}